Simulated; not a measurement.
{"subject": "Diffusion of one Mo adatom on Pt(111) under 3% of biaxial compression", "series": ["Adatoms on Pt(111) under 3% of biaxial compression, in which the adatom changes", "Mo adatoms on Pt(111), under strain, in which the biaxial strain changes"], "substrate": "The cell has Pt₆₄ and one adatom, in 10.77 × 10.77 Å at 60°, and is 22.3 Å high. It was cut from the fcc crystal (a = 3.926 Å in r²SCAN+rVV10), with close-packed rows along x, and its lowest 32 atoms are held. The clean slab was relaxed in each semilocal method, also from one random shake, which found nothing lower by over 0.02 eV. No other reconstruction was tried, whatever the real face does.", "method": {"r²SCAN+rVV10": "Plane-wave PAW in the DFT code, with a cutoff of 570 eV (the middle of a smooth one), 3 × 3 k-points centred on Γ, Gaussian smearing of 0.15 eV extrapolated to zero, and a dipole correction. Spin is collinear, with a free moment. Each site and saddle is converged to 0.03 eV/Å on DFT's own forces, and each saddle's DFT curvature along its path is negative or nearly zero, unless a doubt says otherwise. Forces had an SCF tolerance of 1e-6 eV an atom, which is looser than the default. Each energy had the default, and the program's search for lower electronic states.", "PBEsol": "Converged in the same way at its own lattice constant (-0.2%), with a cutoff of 420 eV. Its points began at r²SCAN+rVV10's, and it had no search of its own for other sites or paths.", "RPBE": "Converged in the same way at its own lattice constant (+1.7%), with a cutoff of 420 eV. Its points began at r²SCAN+rVV10's, and it had no search of its own for other sites or paths.", "search": "The learned potential PET-MAD-S v1.6.0 and then PET-OMat-S v1.0.0, corrected to this case's 23 r²SCAN+rVV10 points, proposed the structures. From 6 unlike places it found 2 sites and traced 2 paths between sites, and 4 exchanges with one surface atom, of which DFT followed the lowest if it came within about 0.6 eV of the hops. Every energy here is DFT's, but which sites a saddle joins, and the stability of each point in other directions, rest on that corrected potential. An exchange that DFT didn't follow can still end far below the adatom's lowest site.", "left_out": "The energies have no zero-point or thermal part, and no spin–orbit coupling. The cell is neutral, and the surface has no defects but those named."}, "known_errors": ["No measurement on a strained, capped, alloyed or partly covered metal was compared. Against 87 measured barriers on flat faces, mostly of metals, r²SCAN+rVV10's median error is 26% (0.08 eV), more often too high than too low, which misses our mark of 20%. Between cases that share an adatom or a substrate and differ by over 0.1 eV, it has the right order in 169 of 186 pairs, with a mean error of 47% of the mean difference. The measurements have errors too, and those of different laboratories sometimes differ severalfold. On the 67 that all three have, the median errors are 25% in r²SCAN+rVV10, 26% in PBEsol and 19% in RPBE.", "Against 26 measured adsorption energies of metal atoms, nearly all on metals, r²SCAN+rVV10's median error is 26% (0.53 eV; always guessing the measured median gives 15%), and it binds too strongly in 21. That misses our mark of 10%.", "A harder search from other starts, begun on another potential, was made for 24 random cases of this sort. It changed none of 31 barriers by over 0.03 eV, and 2 more had a value in only one of the searches. Rearranged structures are only met by chance, and it met one over 0.1 eV below the usual search's lowest in 1 of those cases. In one its lowest site was 1.6 eV (20%) higher.", "In 15 random cases on flat metals, two more layers with a finer k-mesh and more vacuum changed barriers by a mean of 0.01 eV (2% of their mean size) and at most 0.03 eV, and adsorption energies by a mean of 0.04 eV (1% or less of their mean size) and at most 0.14 eV. In 1 case the larger cell gave no barrier. In one more the two cells' lowest sites were unlike structures, 2.8 eV apart.", "In 11 random cases on flat metals, a wider cell changed barriers by a mean of 0.01 eV (3% of their mean size) and at most 0.07 eV, and adsorption energies by a mean of 0.04 eV (1% of their mean size) and at most 0.11 eV. In one more the two cells' lowest sites were unlike structures, 1.1 eV apart."], "meanings": "An adsorption energy is from the clean slab and the free atom, and is negative where the atom binds. A barrier for hopping is the highest saddle on the lowest route that was found from the adatom's lowest site to a copy of it, less that site's energy. A structure counts as rearranged, and not as a site, if an atom of the slab has left its place, or if the adatom lies over 2 Å below where it would touch the slab from above (by covalent radii).", "doubts": ["Some of these results are doubtful; see the notes after them."], "energies_eV": {"barrier for hopping, in the easiest direction": {"r²SCAN+rVV10": 0.121, "PBEsol": 0.141, "RPBE": 0.133}, "adsorption energy": {"r²SCAN+rVV10": -4.118, "PBEsol": -4.946, "RPBE": -3.799}}, "agreement_between_methods": ["The barrier for hopping spans 0.020 eV among these 3 methods, or 15% of their mean size.", "The adsorption energy spans 1.147 eV among these 3 methods, or 27% of their mean size.", "They agree on the sign of each energy that more than one of them gives."], "rates_per_second": {"about": "At 25, 100, 250 and 400 °C, for crossing one copy of that saddle from the site that its barrier counts from, by transition-state theory with no tunnelling or recrossing. Every method takes r²SCAN+rVV10's prefactors, which treat the adatom alone, on a held slab, as a quantum harmonic oscillator. The prefactors haven't been checked against measurements, and an error of 0.1 eV in a barrier changes a rate 49-fold at 25 °C and 5.6-fold at 400 °C.", "hopping, in the easiest direction": {"prefactor": "2.5e12, 2.5e12, 2.5e12, 2.5e12 (from vibrations of 3.1, 3.2 and 5.3 THz at the site, and 4.2 and 5.1 THz across the saddle)", "note": "The barrier is under 3 kT from 250 °C in r²SCAN+rVV10 and RPBE, and from 400 °C in PBEsol. The motion is then no longer by separate hops, and the rate is only a scale.", "r²SCAN+rVV10": "2.2e10, 5.7e10, 1.7e11, 3.1e11", "PBEsol": "1.0e10, 3.1e10, 1.1e11, 2.2e11", "RPBE": "1.4e10, 4.0e10, 1.3e11, 2.5e11", "fastest_over_slowest": "2.2, 1.9, 1.6, 1.4"}}, "routes_in_r²SCAN+rVV10": {"barrier for hopping, in the easiest direction": "Routes of this height span the whole plane. On the corrected potential one of them has 2 moves, of 1.6 and 1.6 Å, and advances by (-1.3, 2.3) Å."}, "sites_and_saddles_in_r²SCAN+rVV10": {"lowest site": {"place": "an fcc hollow (above no atom of the second layer)", "nearest_neighbours_A": "3 Pt at 2.50", "height_over_the_clean_slab's_outermost_atom_A": 2.02, "most_displaced_atom_of_the_slab": "Pt, by 0.12 Å", "adatom's_Bader_charge_e": 0.92, "adatom's_Hirshfeld_moment_muB": 2.74, "cell's_moment_muB": 2.78, "change_in_the_work_function_eV": -1.28, "atoms_around_the_adatom_A": "Mo 0.00 0.00 0.00; Pt 0.00 1.60 -1.91; Pt 1.39 -0.81 -1.91; Pt -1.39 -0.81 -1.91; Pt 2.70 1.56 -2.00; Pt -2.70 1.56 -2.00; Pt 0.00 -3.13 -2.00"}, "saddle of the hop": {"energy_over_the_lowest_site_eV": 0.121, "place": "0.2 Å from a bridge", "nearest_neighbours_A": "2 Pt at 2.43, 1 Pt at 2.69, 1 Pt at 2.89", "height_over_the_clean_slab's_outermost_atom_A": 1.91, "most_displaced_atom_of_the_slab": "Pt, by 0.34 Å", "adatom's_Bader_charge_e": 0.96, "adatom's_Hirshfeld_moment_muB": 2.49, "cell's_moment_muB": 1.97, "change_in_the_work_function_eV": -1.13, "adatom's_rough_share_of_the_motion_along_the_path": 0.69, "atoms_around_the_adatom_A": "Mo 0.00 0.00 0.00; Pt 0.84 -1.19 -1.95; Pt -0.61 1.32 -1.95; Pt -1.87 -1.08 -1.60; Pt 2.08 1.20 -1.60; Pt -0.57 -3.46 -1.91; Pt -3.28 1.24 -1.91; Pt 3.50 -1.11 -1.91; Pt 0.79 3.59 -1.91"}, "other site 1": {"energy_over_the_lowest_site_eV": 0.033, "place": "an hcp hollow (above an atom of the second layer)", "nearest_neighbours_A": "3 Pt at 2.50", "height_over_the_clean_slab's_outermost_atom_A": 2.0, "most_displaced_atom_of_the_slab": "Pt, by 0.10 Å", "adatom's_Bader_charge_e": 0.93, "adatom's_Hirshfeld_moment_muB": 2.74, "cell's_moment_muB": 2.67, "change_in_the_work_function_eV": -1.25, "atoms_around_the_adatom_A": "Mo 0.00 0.00 0.00; Pt 0.00 -1.61 -1.91; Pt 1.39 0.80 -1.91; Pt -1.39 0.80 -1.91; Pt -2.70 -1.56 -1.98; Pt 0.00 3.12 -1.98; Pt 2.71 -1.56 -1.98"}}, "clean_surface": {"work_function_eV": {"r²SCAN+rVV10": 5.86, "PBEsol": 5.83, "RPBE": 5.59}, "top_layer's_d_band_centre_from_the_Fermi_level_eV": {"r²SCAN+rVV10": {"Pt": -2.46}}}, "free_atom": {"moment_muB": {"r²SCAN+rVV10": 6.0, "PBEsol": 6.0, "RPBE": 6.0}}, "notes_on_the_results": {"doubts": ["For the clean slab, the program warned in r²SCAN+rVV10 that it couldn't rule out a lower magnetic state.", "The methods give the adatom unlike spins at its lowest site, with 2.7 μB in r²SCAN+rVV10, 0.0 μB in PBEsol and 0.0 μB in RPBE."]}, "run_times": ["r²SCAN+rVV10 relaxation of a bulk metal in the DFT code (1 atoms): 10 s on 8 vCPUs (AMD EPYC).", "r²SCAN+rVV10 relaxation of a clean slab (64 atoms): 1,157 s on 16 vCPUs (AMD EPYC).", "search for sites and paths on the learned potential PET-MAD-S v1.6.0 (65 atoms): 720 s on 8 vCPUs (AMD EPYC).", "r²SCAN+rVV10 single points that steer the search in the DFT code, 8 runs (65 atoms): 222 to 437 s each on 16 vCPUs (AMD EPYC, Intel Xeon).", "search for sites and paths on the learned potential PET-OMat-S v1.0.0, corrected to the DFT points so far, 3 runs (65 atoms): 103 to 297 s each on 8 vCPUs (AMD EPYC, Intel Xeon).", "r²SCAN+rVV10 points that settle a minimum, and its search for lower states, in the DFT code, 2 runs (65 atoms): 692 to 879 s each on 16 vCPUs (AMD EPYC).", "r²SCAN+rVV10 points that settle a saddle, and its search for lower states, in the DFT code (65 atoms): 1,471 s on 16 vCPUs (Intel Xeon).", "r²SCAN+rVV10 single point of a clean slab, with the search for lower states, in the DFT code (64 atoms): 2,560 s on 16 vCPUs (Intel Xeon).", "r²SCAN+rVV10 states of a free atom in the DFT code (1 atoms): 34 s on 8 vCPUs (AMD EPYC).", "r²SCAN+rVV10 single points for the adatom's vibrations in the DFT code, 2 runs (65 atoms): 732 to 939 s each on 16 vCPUs (AMD EPYC, Intel Xeon).", "PBEsol relaxation of a bulk metal in the DFT code (1 atoms): 7 s on 8 vCPUs (AMD EPYC).", "PBEsol relaxation of a clean slab, 2 runs (64 atoms): 22 to 291 s each on 16 vCPUs (AMD EPYC, Intel Xeon 6975P-C).", "PBEsol single point of a clean slab, with the search for lower states, in the DFT code (64 atoms): 291 s on 16 vCPUs (AMD EPYC 9755).", "PBEsol states of a free atom in the DFT code (1 atoms): 10 s on 8 vCPUs (AMD EPYC).", "PBEsol points that settle a minimum, and its search for lower states, in the DFT code, 2 runs (65 atoms): 487 to 1,324 s each on 16 vCPUs (Intel Xeon).", "PBEsol points that settle a saddle, and its search for lower states, in the DFT code (65 atoms): 1,551 s on 16 vCPUs (Intel Xeon).", "RPBE relaxation of a bulk metal in the DFT code (1 atoms): 8 s on 8 vCPUs (AMD EPYC).", "RPBE relaxation of a clean slab, 2 runs (64 atoms): 16 to 419 s each on 16 vCPUs (AMD EPYC, Intel Xeon 6975P-C).", "RPBE single point of a clean slab, with the search for lower states, in the DFT code (64 atoms): 223 s on 16 vCPUs (AMD EPYC).", "RPBE states of a free atom in the DFT code (1 atoms): 9 s on 8 vCPUs (AMD EPYC).", "RPBE points that settle a minimum, and its search for lower states, in the DFT code, 2 runs (65 atoms): 1,028 to 4,279 s each on 16 vCPUs (Intel Xeon).", "RPBE points that settle a saddle, and its search for lower states, in the DFT code (65 atoms): 3,185 s on 16 vCPUs (Intel Xeon)."]}